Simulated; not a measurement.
{"formula": "C14H10N4O6", "space_group": "P2_1/c", "property": "electric field gradients and quadrupole couplings", "method": {"name": "r²SCAN+rVV10", "program": "dft", "known_error": "In our tests on 74 crystals, 83 quadrupole couplings of various elements lay typically 10% from the measured ones, and within 25% four times in five, though small ones can be far off."}, "notes": ["The gradients are for atoms at rest. Vzz is the tensor's principal value of largest size. A coupling is the size of eQVzz/h, for the isotope's tabulated quadrupole moment Q (Stone, IAEA, INDC(NDS)-0833, 2021). A site's number counts its element's sites in the structure's order.", "Our tests had no ²H, and no ¹⁴N in a molecule. Where water or a CH₃, NH₃ or NH₄ group turns, a measured coupling is an average, and can be far smaller."], "caution": "Some of these results are doubtful; see the notes after them.", "structure": {"cell": {"a": 4.772, "b": 9.325, "c": 14.889, "beta": 99.83}, "sites": [["C", "4e", 0.0177, 0, 0.2213], ["C", "4e", 0.0787, 0.0159, 0.3884], ["C", "4e", 0.0798, 0.5565, 0.2027], ["C", "4e", 0.1131, 0.536, 0.3659], ["C", "4e", 0.3099, 0.6514, 0.2142], ["C", "4e", 0.3415, 0.6303, 0.3755], ["C", "4e", 0.4423, 0.6887, 0.3013], ["H", "4e", 0.0408, 0.4915, 0.4249], ["H", "4e", 0.1981, 0.5718, 0.7317], ["H", "4e", 0.2866, 0.5202, 0.0505], ["H", "4e", 0.3813, 0.6992, 0.1558], ["H", "4e", 0.3824, 0.2363, 0.6875], ["O", "4e", 0.2868, 0.2283, 0.0239], ["O", "4e", 0.3328, 0.5186, 0.9003], ["O", "4e", 0.3583, 0.6404, 0.5311], ["N", "4e", 0.0691, 0.5188, 0.0424], ["N", "4e", 0.4809, 0.6695, 0.467]], "relaxed_in": "r²SCAN+rVV10", "starting_structure": "a measured one from the Crystallography Open Database"}, "values": {"sites": {"C1": {"Vzz_1e21_V_per_m2": 3.23, "asymmetry": 0.13}, "C2": {"Vzz_1e21_V_per_m2": 2.79, "asymmetry": 0.7}, "C3": {"Vzz_1e21_V_per_m2": 2.64, "asymmetry": 0.51}, "C4": {"Vzz_1e21_V_per_m2": 3.38, "asymmetry": 0.27}, "C5": {"Vzz_1e21_V_per_m2": 3.17, "asymmetry": 0.19}, "C6": {"Vzz_1e21_V_per_m2": -3.14, "asymmetry": 0.59}, "C7": {"Vzz_1e21_V_per_m2": 3.17, "asymmetry": 0.23}, "H1": {"Vzz_1e21_V_per_m2": 2.85, "asymmetry": 0.05, "isotope": "2H", "quadrupole_coupling_size_MHz": 0.197, "highest_NQR_line_MHz": 0.15}, "H2": {"Vzz_1e21_V_per_m2": 2.89, "asymmetry": 0.05, "isotope": "2H", "quadrupole_coupling_size_MHz": 0.2, "highest_NQR_line_MHz": 0.152}, "H3": {"Vzz_1e21_V_per_m2": 2.95, "asymmetry": 0.22, "isotope": "2H", "quadrupole_coupling_size_MHz": 0.204, "highest_NQR_line_MHz": 0.164}, "H4": {"Vzz_1e21_V_per_m2": 2.76, "asymmetry": 0.08, "isotope": "2H", "quadrupole_coupling_size_MHz": 0.191, "highest_NQR_line_MHz": 0.147}, "H5": {"Vzz_1e21_V_per_m2": 2.89, "asymmetry": 0.05, "isotope": "2H", "quadrupole_coupling_size_MHz": 0.199, "highest_NQR_line_MHz": 0.152}, "O1": {"Vzz_1e21_V_per_m2": -22.4, "asymmetry": 0.62, "isotope": "17O", "quadrupole_coupling_size_MHz": 13.9, "highest_NQR_line_MHz": 3.91}, "O2": {"Vzz_1e21_V_per_m2": -14.5, "asymmetry": 0.42, "isotope": "17O", "quadrupole_coupling_size_MHz": 8.98, "highest_NQR_line_MHz": 2.61}, "O3": {"Vzz_1e21_V_per_m2": -22.0, "asymmetry": 0.69, "isotope": "17O", "quadrupole_coupling_size_MHz": 13.6, "highest_NQR_line_MHz": 3.79}, "N1": {"Vzz_1e21_V_per_m2": -9.07, "asymmetry": 0.92, "Vzz_axis": "at 85° to the line to its nearest atom, an H", "isotope": "14N", "quadrupole_coupling_size_MHz": 4.48, "highest_NQR_line_MHz": 4.39}, "N2": {"Vzz_1e21_V_per_m2": -2.45, "asymmetry": 0.12, "Vzz_axis": "at 60° to its shortest bond (to O)", "isotope": "14N", "quadrupole_coupling_size_MHz": 1.21, "highest_NQR_line_MHz": 0.945}}}, "ground_state": {"method": "r²SCAN+rVV10", "program": "dft", "energy_above_hull_meV_per_atom": 412, "magnetic_order": "none"}, "notes_on_the_results": {"notes": ["By Löwdin's projections, N1's p orbital along the axis of Vzz holds 1.58 electrons, and the two across it 1.18 each on average; N2's p orbital along the axis of Vzz holds 1.13 electrons, and the two across it 1.06 each on average. These counts move charge from anions to cations, so they compare only between sites with like neighbours, and to about 0.03 electron. In our tests such counts followed large changes of a gradient, but not always those of about 10%.", "Where the asymmetry is near 1, Vzz's sign and axis say little.", "The remaining notes are on the crystal's structure and ground state.", "Its volume ends 6% smaller than in the measured structure from which it began. The calculation leaves out thermal and zero-point expansion.", "In our tests on crystals of molecules, so narrow a gap in r²SCAN+rVV10 was typically 25 to 40% narrower than HSE06's, which may itself be too narrow."]}, "run_times": {"this_property": ["r²SCAN+rVV10 single point with electric field gradients (68 atoms, 72 k-points): 39 s on 16 vCPUs (Intel Xeon).", "r²SCAN+rVV10 single point (68 atoms, 72 k-points): 59 s on 16 vCPUs (Intel Xeon).", "Together these used 26 vCPU-minutes."]}}